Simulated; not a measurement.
{"formula": "NaAlSiO4", "space_group": "Pca2_1", "property": "relaxed structure and formation energy", "method": {"name": "r²SCAN", "program": "dft", "known_error": "On oxides and halides in our tests, it missed measured formation enthalpies by 0.07 eV per atom and volumes by 1% on average. Its competing phases and elements may have used any of our builds. Put on one zero, their energies agreed within 0.13 meV per atom in nine of ten, but about one magnetic run in fifty ended in another state."}, "notes": ["The hull is built from a list of measured and predicted phases of these elements, in the same method. Most of those were relaxed by a learned potential and then loosely by DFT, which in a few left the potential's cell as it was.", "A label such as Na1 counts that element's sites, in the structure's order.", "The formation energy is relative to bcc Na, fcc Al, diamond Si and O₂ molecules.", "The gap in r²SCAN is typically 20 to 30% too narrow, by our tests."], "structure": {"cell": {"a": 10.259, "b": 5.16, "c": 13.999}, "sites": [["Na", "4a", 0.0243, 0.0487, 0], ["Na", "4a", 0.2123, 0.5582, 0.2476], ["Al", "4a", 0.0274, 0.9404, 0.7491], ["Al", "4a", 0.2203, 0.5472, -0.003], ["Si", "4a", 0.0312, 0.4412, 0.6224], ["Si", "4a", 0.2225, 0.0468, 0.3741], ["O", "4a", 0.0024, 0.856, 0.1515], ["O", "4a", -0.0075, 0.6241, 0.7124], ["O", "4a", 0.0575, 0.4882, 0.0296], ["O", "4a", 0.0708, 0.9875, 0.3482], ["O", "4a", 0.1837, 0.483, 0.5975], ["O", "4a", 0.1908, 0.9628, 0.7825], ["O", "4a", 0.2632, 0.8754, 0.4667], ["O", "4a", 0.2444, 0.3517, 0.3979]], "relaxed_in": "r²SCAN", "before_relaxation": {"source": "a measured one from the Crystallography Open Database", "space_group": "Pca2_1", "cell": {"a": 10.261, "b": 5.157, "c": 14.03}, "sites": [["Na", "4a", 0.025, 0.051, 0], ["Na", "4a", 0.227, 0.544, 0.257], ["Al", "4a", 0.034, 0.933, 0.75], ["Al", "4a", 0.218, 0.559, 0.004], ["Si", "4a", 0.032, 0.437, 0.625], ["Si", "4a", 0.216, 0.064, 0.379], ["O", "4a", 0.002, 0.857, 0.155], ["O", "4a", 0.003, 0.611, 0.718], ["O", "4a", 0.054, 0.502, 0.03], ["O", "4a", 0.067, 0.999, 0.347], ["O", "4a", 0.183, 0.503, 0.602], ["O", "4a", 0.194, 0.998, 0.786], ["O", "4a", 0.246, 0.877, 0.467], ["O", "4a", 0.249, 0.363, 0.403]]}}, "values": {"formation_energy_eV_per_atom": -2.976, "energy_above_hull_meV_per_atom": 0, "cohesive_energy_eV_per_atom": 5.93, "band_gap_eV": 5.4, "gap_is_direct": true, "least_direct_gap_eV": 5.4, "density_g_per_cm3": 2.55, "volume_Å3_per_atom": 13.23, "magnetic_order": "none", "dimensions_of_bonding": 3, "is_polar": true, "nearest_neighbours_Å": {"Si–O": 1.62, "Al–O": 1.74, "Na–O": 2.33}, "neighbours": {"Na1": "6 O (4 at 2.33 to 2.40 and 2 at 2.94 to 3.01 Å) [1 more O at 3.18 Å]", "Na2": "7 O (4 at 2.35 to 2.39 and 3 at 2.97 to 3.09 Å) and 2 Si at 3.05 and 3.08 Å [1 more O at 3.27 Å]", "Al1 and Al2": "4 O at 1.74 to 1.76 Å [AlO₄ tetrahedron, angles 107 to 114°]", "Si1 and Si2": "4 O at 1.62 to 1.63 Å [SiO₄ tetrahedron]", "O1, O2, O3, O4 and O7": "1 Si at 1.62 to 1.63 Å, 1 Al at 1.75 to 1.76 Å (Si–O–Al 133 to 138°) and 2 Na (1 at 2.33 to 2.40 and 1 at 2.94 to 3.09 Å)", "O5, O6 and O8": "1 Si at 1.62 Å, 1 Al at 1.74 to 1.75 Å (Si–O–Al 138 to 139°) and 1 Na at 2.36 to 2.39 Å"}, "shortest_distances_of_other_pairs_Å": {"Al–Si": 3.1, "Na–Al": 3.27}, "lowest_mixture_of_other_formulas": [{"formula": "NaAlSi2O6", "space_group": "C2/c", "share_of_atoms": 0.714, "formation_energy_eV_per_atom": -3.007, "structure_is_from": "the Materials Project"}, {"formula": "NaAlO2", "space_group": "Pna2_1", "share_of_atoms": 0.286, "formation_energy_eV_per_atom": -2.814, "structure_is_from": "the Materials Project"}], "energy_above_that_mixture_meV_per_atom": -24}, "measured": ["Measured at an unlisted temperature: a = 10.261 Å, b = 5.157 Å and c = 14.030 Å (Withers and Thompson, Acta Crystallographica B, 1993; COD 2100988). The relaxed volume is 0.2% smaller. In the measured cell, the relaxed fractional coordinates put every atom within 0.19 Å of its measured place.", "Measured on NaAlSiO4 (nepheline, hexagonal, P63): density 2.619 g/cm³.", "Measured on NaAlSiO4 (soda anorthite): density 2.563 g/cm³ (298 K, artificial).", "Measured on NaAlSiO4 (nepheline, hexagonal, P63): density 2.62 g/cm³ (294 K).", "Measured on Na2Al2Si2O8 (phase not stated): formation enthalpy -1006.2 kcal/mol (298 K, crystalline, not glass).", "Measured on NaAlSiO4 (phase not stated): formation enthalpy -2092.8 kJ/mol, or -3.0986 eV/atom (298 K).", "Measured on NaAlSiO4 (nepheline, P63): formation enthalpy -2092.1 kJ/mol (298.15 K).", "Measured: volume 13.26 Å³/atom (diffraction)."], "notes_on_the_results": {"notes": ["DFT reaches this structure both by itself and after a learned potential has taken the relaxation's first steps. No distortion of lower symmetry was looked for, except any that an order of spins or orbitals brings, so the crystal may be unstable against one.", "Through its 6 O, Na1 shares edges with 1 Al and 2 Si, and corners with 6 Na (Na–O–Na 124 to 156°), 4 Al and 2 Si. Through its 7 O, Na2 shares edges with 2 Al and 3 Si, and corners with 4 Na, 3 Al and 1 Si. Through its 4 O, Al1 shares edges with 2 Na, and corners with 3 Na and 4 Si. Through its 4 O, Al2 shares an edge with 1 Na, and corners with 4 Na and 4 Si. Through its 4 O, Si1 shares edges with 3 Na, and corners with 1 Na and 4 Al. Through its 4 O, Si2 shares edges with 2 Na, and corners with 2 Na and 4 Al.", "Another structure of this formula, in space group P3_2, is level with the crystal, and has nearly the same volume.", "The relaxed crystal is itself among the listed phases, one from the Materials Project, and the Materials Project or the COD lists a sample in its space group.", "No moments survive from a start with parallel spins.", "The band gap is direct, at Γ."]}, "run_times": {"relaxation_and_ground_state": ["The learned potential PET-MAD, first guess at the structure, which DFT may not use (56 atoms): 26 s on 4 vCPUs (AMD EPYC).", "r²SCAN single point, 3 runs (56 atoms): from 86 s (60 k-points) to 1.7 min (16 k-points, spin-polarised) on 4 vCPUs (Intel Xeon), summing to 4.6 min.", "r²SCAN relaxation, 2 runs (56 atoms, 5 steps): 18 s (8 k-points) and 24 s (16 k-points) on 16 vCPUs.", "r²SCAN single point with band energies (56 atoms, 16 k-points, bands at 36 k-points): 4 s on one H100 GPU.", "r²SCAN single point with band energies (56 atoms, 16 k-points, bands at 4 k-points): 34 s on 4 vCPUs (Intel Xeon 6975P-C).", "Together these used 34 vCPU-minutes and 4 s of an H100."]}}